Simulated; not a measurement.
{"formula": "Gd3CdAlS7", "space_group": "P6_3", "property": "electric field gradients and quadrupole couplings", "method": {"name": "r²SCAN", "program": "dft", "known_error": "In our tests on 74 crystals, none a known magnet or with a U, 83 quadrupole couplings lay typically 10% from the measured ones, but small ones can be far off, and in four salts with nearly degenerate d orbitals Fe's Mössbauer splittings were mostly 1.6 to 3 times too large."}, "notes": ["The gradients are for atoms at rest. Vzz is the tensor's principal value of largest size. A coupling is the size of eQVzz/h, for the isotope's tabulated quadrupole moment Q (Stone, IAEA, INDC(NDS)-0833, 2021). A site's number counts its element's sites in the structure's order.", "Spin–orbit coupling is left out, which can move the gradients at and beside Gd. In our tests it moved some heavy elements' by next to nothing, and Bi's in Bi₂Se₃ by over half.", "The gradient at Gd is less sure than the known error says: in our tests on three metals, Gd's was 0.4 to 1.6 times the measured one.", "The gradients are those of the magnetic state, whose order, uneven filling of the orbitals or slight distortion can give a site a gradient or an asymmetry that the structure's symmetry forbids. Where it makes a site's atoms differ, the largest is given. An NQR line leaves out the hyperfine field of that order, which would split it.", "The remaining notes are on the crystal's structure and ground state.", "The gap in r²SCAN is typically 20 to 30% too narrow, by our tests.", "r²SCAN can choose the wrong magnetic order, or give one to a crystal that really has none."], "caution": "The crystal's structure or ground state is in some doubt; see the notes after the results.", "values": {"sites": {"Gd": {"Vzz_1e21_V_per_m2": -10.2, "asymmetry": 0.06, "isotope": "155Gd", "quadrupole_coupling_size_MHz": 312, "highest_NQR_line_MHz": 156}, "Cd": {"Vzz_1e21_V_per_m2": 1.74, "asymmetry": 0.0}, "Al": {"Vzz_1e21_V_per_m2": -0.18, "asymmetry": 0.0, "Vzz_axis": "along c (towards a neighbouring S)", "isotope": "27Al", "quadrupole_coupling_size_MHz": 0.638, "highest_NQR_line_MHz": 0.191}, "S1": {"Vzz_1e21_V_per_m2": 4.96, "asymmetry": 0.0, "isotope": "33S", "quadrupole_coupling_size_MHz": 8.33, "highest_NQR_line_MHz": 4.16}, "S2": {"Vzz_1e21_V_per_m2": 2.6, "asymmetry": 0.38, "isotope": "33S", "quadrupole_coupling_size_MHz": 4.37, "highest_NQR_line_MHz": 2.23}, "S3": {"Vzz_1e21_V_per_m2": -2.25, "asymmetry": 0.14, "isotope": "33S", "quadrupole_coupling_size_MHz": 3.78, "highest_NQR_line_MHz": 1.9}}}, "structure": {"cell": {"a": 9.806, "c": 6.263}, "sites": [["Gd", "6c", 0.1525, 0.3818, 0], ["Cd", "2a", 0, 0, 0.316], ["Al", "2b", "1/3", "2/3", 0.4234], ["S", "2b", "1/3", "2/3", 0.7835], ["S", "6c", 0.0957, 0.5734, 0.2683], ["S", "6c", 0.1104, 0.2556, 0.5837]], "relaxed_in": "r²SCAN", "starting_structure": "a calculated one from the Materials Project"}, "ground_state": {"method": "r²SCAN", "program": "dft", "energy_above_hull_meV_per_atom": 46, "magnetic_order": "antiferromagnetic", "kind_of_order_is_decided_in_this_method": false}, "notes_on_the_results": {"notes": ["By Löwdin's projections, Al's p orbital along the axis of Vzz holds 0.57 electrons, and the two across it 0.54 each on average. These counts move charge from anions to cations, so they compare only between sites with like neighbours, and to about 0.03 electron. In our tests an imbalance of under 0.2 electron followed the gradient poorly.", "The remaining notes are on the crystal's structure and ground state.", "The magnetic order is undecided, since the lowest states are too close to rank with confidence."]}, "run_times": {"this_property": ["r²SCAN single point with electric field gradients (24 atoms, 96 k-points, spin-polarised): 2.2 min on 16 vCPUs (AMD EPYC).", "r²SCAN single point (24 atoms, 96 k-points, spin-polarised): 4.0 min on 16 vCPUs (AMD EPYC).", "Together these used 1.7 vCPU-hours."]}}